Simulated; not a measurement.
{"formula": "YSc2MgIn4", "space_group": "R-3m", "property": "plasma frequency and Fermi velocity", "method": {"name": "r²SCAN", "program": "The DFT code and BoltzTraP2 26.3.1", "known_error": "In our tests on 28 metals, its plasma frequencies missed the measured ones by 13% in the median and were mostly too high, most of all in the magnets Fe and FeSn, at 1.7 and 2.6 times the measured."}, "notes": ["BoltzTraP2 interpolated the bands from 826 irreducible k-points. The sums over the Fermi surface are at 300 K, without spin–orbit coupling. The plasma frequency is Drude's, unscreened. All electrons are taken to have one mean free path λ, which isn't calculated. Correlations that make electrons heavier are left out."], "structure": {"cell": {"a": 5.059, "c": 25.498}, "sites": [["Y", "3a", 0, 0, 0], ["Sc", "6c", 0, 0, 0.2461], ["Mg", "3b", 0, 0, 0.5], ["In", "6c", 0, 0, 0.1265], ["In", "6c", 0, 0, 0.3783]], "relaxed_in": "r²SCAN", "starting_structure": "a calculated one from the Alexandria database"}, "values": {"plasma_frequency_eV": 3.89, "rms_fermi_velocity_1e5_m_per_s": 4.88, "resistivity_times_mean_free_path_1e-16_ohm_m2": 16.9, "lowest_plasma_frequency_eV": 3.78, "highest_plasma_frequency_eV": 4.08, "resistivity_times_mean_free_path_along_best_axis_1e-16_ohm_m2": 15.2, "resistivity_times_mean_free_path_along_worst_axis_1e-16_ohm_m2": 18.0}, "ground_state": {"method": "r²SCAN", "program": "dft", "energy_above_hull_meV_per_atom": 108, "magnetic_order": "none"}, "notes_on_the_results": {"notes": ["The plasma frequency is 3.78 eV in the ab plane and 4.08 along c, with a root mean square of 3.89. On their own k-mesh, these sums have 0.57 states per eV and atom at the Fermi level.", "The resistivity times λ is 18.0 × 10⁻¹⁶ Ω m² in the ab plane and 15.2 along c, with a harmonic mean of 16.9."]}, "run_times": {"this_property": ["r²SCAN single point with band energies (8 atoms, 256 k-points, bands at 58 k-points): 23 s on 4 vCPUs (Intel Xeon).", "r²SCAN single point with band energies, 6 runs (8 atoms, 256 k-points): from 12 s (bands at 290 k-points) to 32 s (bands at 320 k-points) on 16 vCPUs (Intel Xeon), summing to 1.8 min.", "BoltzTraP2, band interpolation and Boltzmann transport, 4 runs (8 atoms, 6 bands): from 5 s (132 irreducible k-points) to 10 s (826 irreducible k-points) on 4 vCPUs (AMD EPYC), summing to 29 s.", "Together these used 32 vCPU-minutes."]}}